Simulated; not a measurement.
{"formula": "La2HfN2S2", "space_group": "I4/mmm", "property": "electronic permittivity and Born charges", "method": {"name": "HSE06 perturbation theory, with the ions held, on the structure from r²SCAN", "program": "dft", "known_error": "In our tests of HSE06 on 19 crystals without moments, the electronic permittivity was typically 2% from the measured one, and at worst 35% too low."}, "notes": ["The indices and the reflectance, at normal incidence, hold well below the gap and above the vibrations, and the polarisability is by Clausius and Mossotti's relation. A single permittivity is a mean over directions, and the single index and the reflectance follow from the mean electronic permittivity. The principal indices are listed lowest first, and the birefringence is their spread.", "Tensors have x along a and y in the plane of a and b, and a Born tensor is that of the atom at its site's listed position, with a row for each direction of the field.", "The structure's stability wasn't tested in HSE06.", "The values leave out spin–orbit coupling.", "The remaining notes are on the crystal's structure and ground state.", "The gap in r²SCAN is typically 20 to 30% too narrow, by our tests.", "With spin–orbit coupling a gap in r²SCAN is usually too narrow, so it needn't be nearer the real one than the gap without."], "caution": "Some of these results are doubtful; see the notes after them.", "values": {"electronic_permittivity": 7.33, "refractive_index": 2.71, "principal_refractive_indices": [2.679, 2.722, 2.722], "birefringence": 0.043, "reflectance_below_the_gap": 0.212, "electronic_polarisability_Å3_per_formula_unit": 21.5, "electronic_permittivity_tensor": [[7.41, 0, 0], [0, 7.41, 0], [0, 0, 7.18]], "born_charges_e": [{"site": "La", "mean": 4.09, "tensor": [[4.06, 0, 0], [0, 4.06, 0], [0, 0, 4.16]]}, {"site": "Hf", "mean": 5.98, "tensor": [[6.69, 0, 0], [0, 6.69, 0], [0, 0, 4.55]]}, {"site": "N", "mean": -4.33, "tensor": [[-3.94, 0, 0], [0, -6.04, 0], [0, 0, -3.0]]}, {"site": "S", "mean": -2.75, "tensor": [[-2.41, 0, 0], [0, -2.41, 0], [0, 0, -3.43]]}]}, "structure": {"cell": {"a": 4.246, "c": 14.727}, "sites": [["La", "4e", 0, 0, 0.381], ["Hf", "2a", 0, 0, 0], ["N", "4c", 0, 0.5, 0], ["S", "4e", 0, 0, 0.1766]], "relaxed_in": "r²SCAN", "starting_structure": "a calculated one from the Alexandria database"}, "ground_state": {"method": "r²SCAN", "program": "dft", "energy_above_hull_meV_per_atom": 12, "magnetic_order": "none"}, "notes_on_the_results": {"notes": ["Those differ slightly, which adds to the error of any difference between the runs, and can by itself fail a check.", "The field's k-mesh was a little too coarse. So HSE06's response is corrected by two thirds of the change that r²SCAN shows from that mesh to a converged one, since HSE06's electronic permittivity changed by about that share in our tests. Uncorrected, the mean electronic permittivity is 7.24.", "Where the gap without exact exchange is narrow or closed, as it is here, HSE06's electronic permittivity can be far off."]}, "run_times": {"this_property": ["HSE06 single point (7 atoms, 75 k-points): 9 s on 16 vCPUs (AMD EPYC).", "HSE06 DFPT permittivity and Born charges with their ground state (7 atoms, 75 k-points): 5.7 min on 16 vCPUs (AMD EPYC).", "r²SCAN DFPT permittivity and Born charges with their ground state (7 atoms, 75 k-points): 56 s on 4 vCPUs (AMD EPYC).", "r²SCAN DFPT permittivity and Born charges with their ground state (7 atoms, 200 k-points, 600-point k-mesh for the density and further k-points of its own for the field's response): 31 s on 16 vCPUs (AMD EPYC).", "Together these used 1.7 vCPU-hours."]}}